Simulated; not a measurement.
{"formula": "Y3Ir2Si4", "space_group": "C2/m", "property": "electric field gradients and quadrupole couplings", "method": {"name": "r²SCAN", "program": "dft", "known_error": "These runs use's own PAW data, which differ from the ground state's."}, "notes": ["The gradients are for atoms at rest. Vzz is the tensor's principal value of largest size. A coupling is the size of eQVzz/h, for the isotope's tabulated quadrupole moment Q (Stone, IAEA, INDC(NDS)-0833, 2021). A site's number counts its element's sites in the structure's order.", "Spin–orbit coupling is left out, which can move the gradients at and beside Ir. In our tests it moved some heavy elements' by next to nothing, and Bi's in Bi₂Se₃ by over half."], "caution": "Some of these results are doubtful; see the notes after them.", "values": {"sites": {"Y1": {"Vzz_1e21_V_per_m2": 6.81, "asymmetry": 0.71}, "Y2": {"Vzz_1e21_V_per_m2": -4.16, "asymmetry": 0.22}, "Ir": {"Vzz_1e21_V_per_m2": 23.0, "asymmetry": 0.85, "Vzz_axis": "at 90° to its shortest bond (to Si)", "isotope": "191Ir", "quadrupole_coupling_size_MHz": 454, "highest_NQR_line_MHz": 253}, "Si1": {"Vzz_1e21_V_per_m2": -3.48, "asymmetry": 0.4}, "Si2": {"Vzz_1e21_V_per_m2": -2.99, "asymmetry": 0.81}}}, "structure": {"cell": {"a": 10.99, "b": 3.971, "c": 8.259, "beta": 100.99}, "sites": [["Y", "2a", 0, 0, 0], ["Y", "4i", 0.3323, 0, 0.3412], ["Ir", "4i", 0.3921, 0, 0.7238], ["Si", "4i", 0.0507, 0, 0.3847], ["Si", "4i", 0.2782, 0, 0.935]], "relaxed_in": "r²SCAN", "starting_structure": "a calculated one from the Alexandria database"}, "ground_state": {"method": "r²SCAN", "program": "dft", "energy_above_hull_meV_per_atom": 46, "magnetic_order": "none"}, "notes_on_the_results": {"notes": ["By Löwdin's projections in the DFT code, Ir's d orbitals hold 8.19 electrons, and dxy + dx²−y² − (dxz + dyz)/2 − dz² is −0.17, with z along the axis of Vzz. These counts move charge from anions to cations, so they compare only between sites with like neighbours, and to about 0.03 electron. A positive imbalance makes Vzz more positive, but uneven p orbitals, which aren't counted, often outweigh it.", "The gradient at Ir is less sure than the known error says.", "At Y1, Y2, Si1 and Si2, a coarser mesh of k-points may change the gradient by up to a quarter, or by 0.04 × 10²¹ V/m² where it is small.", "Where the asymmetry is near 1, Vzz's sign and axis say little.", "The remaining notes are on the crystal's structure and ground state.", "Another structure of this formula, one from Alexandria in space group C2/m too but with its atoms arranged differently, lies 7 meV per atom below the crystal."]}, "run_times": {"this_property": ["r²SCAN single point with electric field gradients (9 atoms, 2,420 k-points): 55 s on 16 vCPUs (Intel Xeon).", "r²SCAN single point with electric field gradients on a coarser k-mesh as a check (9 atoms, 1,296 k-points): 55 s on 4 vCPUs (Intel Xeon).", "r²SCAN single point (9 atoms, 588 k-points): 17 s on 16 vCPUs (Intel Xeon).", "Together these used 23 vCPU-minutes."]}}